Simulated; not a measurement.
{"formula": "TlFe3F9", "space_group": "Amm2", "property": "refractive index and optical absorption", "method": {"name": "r²SCAN+U by independent particles, moved to HSE06's gap, without excitons, local fields, phonons or spin–orbit coupling", "program": "dft", "known_error": "We have no test on magnets, and in our tests on 54 other crystals with direct gaps over 1.2 eV, it missed the refractive index measured below the gap by 3% on average."}, "notes": ["In a magnet one shift for all transitions is crude, and those within an ion's own shell, which colour many such crystals, are missing. If p, d or f levels of Tl form a band edge, spin–orbit coupling mixes them, which can brighten a weak or forbidden transition, though not one that parity forbids, and can shrink the spread between polarisations.", "The onsets share the error of HSE06's gap. In our tests on 44 magnetic insulators of 3d metals, HSE06 missed the measured gap, mostly an edge of absorption, by 0.7 eV on average, and was usually too wide.", "The remaining notes are on the crystal's structure and ground state.", "In our tests on five chlorides and bromides, the gap in r²SCAN with a U was up to 1.5 eV too narrow. We have tested no fluoride, whose gap may be several eV too narrow.", "r²SCAN+U can choose the wrong magnetic order, or give one to a crystal that really has none.", "With a U, an order of the d orbitals can distort a crystal far more than it really does."], "caution": "Some of these results are doubtful; see the notes after them.", "structure": {"cell": {"a": 3.898, "b": 13.078, "c": 7.62}, "sites": [["Tl", "2a", 0, 0, 0], ["Fe", "2b", 0.5, 0, 0.4098], ["Fe", "4e", 0.5, 0.2476, 0.6528], ["F", "2a", 0, 0, 0.3744], ["F", "4d", 0, 0.2462, 0.1515], ["F", "4e", 0.5, 0.1054, 0.1884], ["F", "4e", 0.5, 0.1061, 0.6109], ["F", "4e", 0.5, 0.2209, 0.9026]], "relaxed_in": "r²SCAN+U (U = 2.5 eV on Fe)", "starting_structure": "a calculated one from the Alexandria database"}, "values": {"refractive_index_at_long_wavelengths": 1.66, "electronic_permittivity": 2.75, "refractive_index_at_589_nm": 1.73, "refractive_index_at_589_nm_by_polarisation": {"along a": 1.69, "along b": 1.79, "along c": 1.71}, "birefringence_at_long_wavelengths": 0.052, "birefringence_at_589_nm": 0.099, "abbe_number": null, "onset_of_direct_absorption_at_1_per_μm_eV": 1.29, "onset_above_band_gap_eV": 0.09, "onset_of_direct_absorption_at_10_per_μm_eV": 3.39, "direct_absorption_at_589_nm_per_μm": 0.19, "efficiency_of_an_ideal_solar_cell_0.5_μm_thick_by_direct_absorption_percent": 6.3}, "ground_state": {"method": "r²SCAN+U", "program": "dft", "energy_above_hull_meV_per_atom": 6, "magnetic_order": "antiferromagnetic"}, "notes_on_the_results": {"notes": ["Every transition is moved up by 0.58 eV, which makes the least direct gap 1.20 eV, as in HSE06. That is also its band gap.", "The transition across r²SCAN+U's least direct gap is forbidden or nearly so: its Kane energy 2|p|²/m is under 0.01 eV. No transition at that point up to 3.0 eV higher has a mean Kane energy of 1 eV.", "Some polarisation reaches 1 per μm at 1.27 eV, but from 1.37 to 2.21 eV none does, and only at 4.13 eV do they all. By axis, it is first reached at 4.13 eV along a, 1.27 eV along b and 1.29 eV along c. In between, the strongest absorption falls back to 0.00 per μm, at 1.51 eV.", "Up to 8 eV, the mean ε₂, smoothed by 0.1 eV, has 5 peaks, of which the lowest in energy and the most prominent are 0.35 at 2.4 eV, 0.55 at 3.4 eV, 1.0 at 4.5 eV and 2.6 at 6.1 eV.", "Light of 589 nm lies above the direct gap, so the index there is the real part of a complex one, which we haven't tested and which can change fast with the wavelength. The mean index doesn't rise from 656 nm to 486, where it is 1.70 and 1.60, so it has no Abbe number.", "Sunlight (AM1.5G) offers 40.1 mA/cm² above the band gap of 1.20 eV, of which a film 500 nm thick on a mirror, with no reflection at its front, absorbs 7.9. With only the radiative loss of a perfect absorber with that gap, a film's efficiency would be 6.3%.", "A weaker band lies below the main absorption, and the onset at 1 per μm may be either's.", "The remaining notes are on the crystal's structure and ground state.", "The crystal's relaxation began in space group P6/mmm with 13 atoms in the primitive cell, and didn't keep that symmetry."]}, "run_times": {"this_property": ["HSE06 single point with band energies (26 atoms, 16 k-points, bands at 4 k-points, spin-polarised): 98 s on 16 vCPUs (Intel Xeon).", "r²SCAN+U single point with independent-particle optics (26 atoms, 5×5×5 k-mesh, 236 bands, k·p interpolation between the k-points, spin-polarised): 4.1 min on 16 vCPUs (Intel Xeon).", "r²SCAN+U single point with independent-particle optics (26 atoms, 5×5×5 k-mesh, 1 k-point for the optics, 64 empty bands, spin-polarised): 3.6 min on 16 vCPUs (Intel Xeon).", "Together these used 2.5 vCPU-hours."]}}